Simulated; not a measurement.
{"material": "amorphous Hf₄₁Zr₃₅Al₂₄ oxynitride with 10% N", "family": "amorphous high-κ oxides", "design": {"base": "Hf", "second": "Al", "second_percent": 24, "third": "Zr", "third_percent": 35, "fourth": null, "fourth_percent": 0, "nitrogen": 10}, "nominal_atomic_percent": {"Al": 8.6, "Hf": 14.69, "N": 6.42, "O": 57.75, "Zr": 12.54}, "method": "One cell of this glass, which learned potentials quenched from the melt and DFT then relaxed. One cell's values scatter about the glass's. Springs kept the hot anions from pairing. So fast a quench leaves more disorder than a real glass has, and the composition may really crystallise or unmix. VASP then calculated the cells in r²SCAN+rVV10 at one k-point, without spin. A cell counts as relaxed if no force is over 0.15 eV/Å. A learned potential proposes how the ions follow a strain or a field, and directions in which it slides are pinned. That can leave one cell's modulus a fifth too high. The moduli are Voigt's averages, an upper bound. Neighbours are counted within 1.32 times the cation's usual distance to its three nearest anions, and their means are over the cations. The mean bond length averages each kind of bond's median. The formation energy is from the elements' crystals and molecules, whose runs had their own cutoff and k-meshes, with no correction. The electrons' responses are plain r²SCAN's. The spectrum is of independent electrons on a finer mesh, with the empty bands raised by HSE06's shift. Tauc's line is fitted where α is 30,000 to 200,000 per cm, and no gap is given where it ends well below the cells' lowest transitions. The index is at 633 nm, from ε∞ in a finite field, with that spectrum's dispersion.", "check_against_measurements": {"summary": "Against measurements on dense films and bulk glasses of oxides and oxynitrides, this method's mean error, and its root-mean-square error in a change, were: density 1% low and 5% (45 cases); Young's modulus 18% low and 21% (29 cases); index 1% high and 3% (34 cases); dielectric constant κ 3% low and 37% (76 cases); Tauc gap 13% low and 23% (31 cases, and 1 with no value). Over amorphous materials of all sorts, they were 1% high and 2% for 50 bond lengths, and 1% high and 13% for 53 coordination numbers. No formation energy or thermal conductivity was compared.", "properties": {"density": {"bar": "met", "least_change_taken_as_resolved": "12%"}, "Young's modulus": {"bar": "missed, with an error in a change of 21% (23% among films), against a bar of 11% and 64% for predicting no change", "least_change_taken_as_resolved": "26%"}, "refractive index": {"bar": "missed, with an error in a change of 4.1% among films, against a bar of 3.5% and 19% for predicting no change", "least_change_taken_as_resolved": "7%"}, "dielectric constant κ": {"bar": "missed, with an error in a change of 37% (45% among films), against a bar of 15% and 90% for predicting no change", "least_change_taken_as_resolved": "57%"}, "Tauc gap": {"bar": "missed, with an error in a change of 23%, against a bar of 9% and 39% for predicting no change", "least_change_taken_as_resolved": "26%"}, "mean bond length": {"bar": "missed, with an error in a change of 2.7% among films, against a bar of 2% and 22% for predicting no change", "least_change_taken_as_resolved": "4%"}, "mean coordination number": {"bar": "missed, with an error in a change of 13% (15% among films), against a bar of 10% and 69% for predicting no change", "least_change_taken_as_resolved": "17%"}}}, "known_limit": "In the comparison with measurements, five of nine films with much La or Zr had a calculated κ of 1.6 to 1.8 times the measured one, though two of LaLuO₃ had a third too little. So a rise in κ that comes from adding either may not be real.", "atoms_in_the_cell": {"Al": 9, "Hf": 15, "N": 7, "O": 59, "Zr": 13}, "density_g_per_cm3": 6.937, "youngs_modulus_gpa": 144.333, "mean_coordination": 6.0, "mean_bond_length_angstrom": 2.071, "formation_energy_ev_per_atom": -3.342, "static_dielectric_constant": 19.393, "refractive_index": 2.146, "tauc_gap_ev": 3.996, "bulk_modulus_gpa": 133.495, "shear_modulus_gpa": 54.68, "electronic_dielectric_constant": 4.436, "hse06_gap_between_levels_at_gamma_ev": 4.014, "failures": [], "structure_from_the_learned_potential": {"cubic_cell_side_angstrom": 10.742, "positions_angstrom": {"Al": [[5.838, 0.635, 6.228], [8.568, 7.649, 5.604], [9.476, 4.651, 4.744], [8.46, 1.836, 6.656], [1.788, 6.371, 9.119], [6.563, 2.221, 3.826], [2.954, 8.243, 6.724], [2.612, 1.4, 0.852], [3.407, 4.646, 0.11]], "Hf": [[3.51, 2.375, 3.624], [1.072, 7.347, 1.184], [9.713, 7.548, 9.29], [3.772, 4.631, 7.347], [0.042, 1.053, 8.991], [5.539, 0.168, 0.971], [9.859, 9.833, 1.11], [6.71, 2.566, 8.977], [0.101, 1.618, 3.753], [8.975, 7.035, 2.533], [3.024, 0.761, 6.446], [2.067, 8.932, 3.884], [3.331, 5.755, 4.268], [0.624, 6.546, 5.806], [6.554, 4.97, 3.535]], "N": [[8.365, 5.882, 9.055], [3.556, 7.801, 4.984], [8.214, 3.406, 7.765], [9.624, 6.548, 4.522], [5.236, 3.525, 3.666], [9.658, 7.773, 0.618], [1.295, 7.946, 9.956]], "O": [[4.691, 8.157, 7.317], [6.698, 0.819, 2.733], [0.318, 2.994, 8.489], [3.704, 0.136, 0.057], [7.712, 3.217, 2.806], [7.555, 5.774, 1.915], [10.483, 3.708, 3.566], [5.993, 9.773, 5.346], [6.477, 7.592, 0.21], [1.523, 6.691, 3.99], [4.945, 5.575, 5.885], [7.257, 1.473, 5.31], [1.259, 8.574, 5.786], [2.685, 3.101, 0.372], [7.204, 7.636, 4.091], [4.609, 0.398, 7.454], [5.785, 6.044, 8.791], [10.445, 4.742, 6.265], [1.845, 2.125, 4.939], [3.091, 5.134, 9.169], [7.219, 7.084, 6.601], [2.191, 6.778, 7.431], [9.325, 0.382, 7.531], [0.293, 10.476, 4.422], [7.668, 3.772, 10.486], [9.967, 7.813, 6.995], [2.653, 4.236, 3.07], [4.911, 5.396, 0.64], [7.007, 1.001, 7.741], [10.117, 3.415, 0.593], [5.501, 3.691, 7.912], [10.618, 5.878, 2.019], [7.887, 8.567, 8.734], [2.531, 9.655, 7.753], [8.82, 9.085, 2.693], [8.675, 9.434, 5.349], [2.944, 7.965, 2.087], [2.954, 10.43, 4.73], [1.327, 0.526, 10.459], [0.15, 5.729, 9.142], [4.044, 1.253, 2.089], [0.8, 9.194, 2.123], [4.614, 1.558, 5.195], [2.266, 4.844, 5.834], [7.723, 4.626, 5.18], [9.701, 1.016, 2.176], [4.073, 8.161, 10.23], [9.966, 9.879, 9.695], [5.047, 6.385, 3.246], [1.542, 1.924, 2.321], [5.999, 10.053, 9.806], [5.685, 9.215, 2.232], [2.9, 2.824, 7.271], [8.951, 1.69, 9.753], [1.011, 0.837, 7.169], [6.321, 1.824, 0.115], [9.907, 2.173, 5.599], [7.984, 10.672, 0.615], [2.048, 5.597, 0.732]], "Zr": [[10.433, 9.902, 6.219], [0.919, 4.09, 1.799], [8.299, 2.13, 1.123], [6.881, 5.68, 10.589], [7.109, 5.203, 7.348], [5.507, 7.727, 5.419], [5.81, 8.155, 8.995], [9.531, 4.128, 9.367], [4.798, 7.498, 1.453], [7.231, 9.791, 3.7], [2.626, 9.521, 9.722], [7.946, 10.476, 9.266], [0.949, 3.119, 6.512]]}}, "structure_relaxed_by_dft": {"cubic_cell_side_angstrom": 10.721, "positions_angstrom": {"Al": [[5.882, 0.609, 6.19], [8.58, 7.653, 5.604], [9.463, 4.675, 4.749], [8.469, 1.81, 6.631], [1.772, 6.341, 9.128], [6.288, 2.18, 3.907], [2.991, 8.214, 6.705], [2.578, 1.371, 0.857], [3.365, 4.62, 0.14]], "Hf": [[3.415, 2.382, 3.578], [1.062, 7.336, 1.224], [9.693, 7.525, 9.28], [3.777, 4.694, 7.351], [0.039, 1.059, 9.001], [5.515, 0.153, 0.972], [9.871, 9.856, 1.105], [6.647, 2.501, 8.906], [0.087, 1.6, 3.77], [8.928, 7.061, 2.535], [3.017, 0.785, 6.435], [2.103, 8.92, 3.873], [3.389, 5.685, 4.218], [0.697, 6.532, 5.741], [6.547, 4.926, 3.506]], "N": [[8.311, 5.86, 9.042], [3.554, 7.73, 4.975], [8.177, 3.371, 7.728], [9.636, 6.553, 4.523], [5.047, 3.662, 3.72], [9.659, 7.795, 0.641], [1.288, 7.923, 9.953]], "O": [[4.723, 8.172, 7.275], [6.627, 0.844, 2.714], [0.323, 2.997, 8.493], [3.669, 0.111, 0.069], [7.485, 3.194, 2.787], [7.542, 5.764, 1.891], [10.396, 3.679, 3.563], [6.019, 9.731, 5.341], [6.485, 7.557, 0.193], [1.551, 6.685, 3.905], [4.994, 5.584, 5.908], [7.303, 1.429, 5.251], [1.303, 8.543, 5.782], [2.627, 3.077, 0.39], [7.265, 7.655, 4.077], [4.642, 0.588, 7.427], [5.716, 5.994, 8.755], [10.449, 4.746, 6.248], [1.853, 2.11, 4.954], [3.052, 5.087, 9.182], [7.227, 7.081, 6.589], [2.248, 6.75, 7.451], [9.357, 0.386, 7.538], [0.339, 10.448, 4.443], [7.586, 3.726, 10.434], [9.983, 7.81, 6.989], [2.537, 4.222, 3.058], [4.868, 5.373, 0.675], [7.045, 0.937, 7.68], [10.016, 3.405, 0.609], [5.486, 3.673, 7.86], [10.558, 5.872, 2.028], [7.891, 8.548, 8.704], [2.604, 9.66, 7.708], [8.831, 9.109, 2.699], [8.697, 9.439, 5.356], [2.966, 7.977, 2.068], [3.006, 10.426, 4.724], [1.27, 0.506, 10.51], [0.129, 5.712, 9.126], [4.048, 1.286, 2.056], [0.821, 9.206, 2.13], [4.779, 1.518, 4.992], [2.285, 4.875, 5.808], [7.716, 4.612, 5.165], [9.627, 1.031, 2.227], [4.084, 8.127, 10.184], [9.951, 9.86, 9.683], [5.097, 6.433, 3.263], [1.533, 1.864, 2.346], [5.983, 10.013, 9.767], [5.71, 9.19, 2.222], [2.933, 2.858, 7.218], [8.914, 1.678, 9.741], [1.066, 0.84, 7.212], [6.269, 1.79, 0.072], [9.945, 2.14, 5.635], [7.955, 10.651, 0.632], [2.012, 5.586, 0.737]], "Zr": [[10.447, 9.864, 6.24], [0.838, 4.097, 1.789], [8.195, 2.125, 1.148], [6.835, 5.629, 10.567], [7.071, 5.174, 7.292], [5.535, 7.698, 5.362], [5.837, 8.111, 8.947], [9.468, 4.101, 9.346], [4.812, 7.497, 1.449], [7.269, 9.846, 3.7], [2.637, 9.469, 9.691], [7.937, 10.449, 9.262], [0.963, 3.134, 6.537]]}}, "run_times": ["melt and quench on the learned potential PET-MAD-S 1.6 (with VASP's single points, to correct its pressure), 6 runs (98 to 103 atoms): 3,994 to 7,244 s each on 4 vCPUs (AMD EPYC, Intel Xeon).", "r²SCAN+rVV10 relaxation in VASP, 6 runs (98 to 103 atoms): 337 to 1,197 s each on 16 vCPUs (AMD EPYC, Intel Xeon).", "r²SCAN response to a field in VASP, 4 runs (98 to 103 atoms): 840 to 2,332 s each on 16 vCPUs (AMD EPYC, Intel Xeon).", "r²SCAN+rVV10 force constants in VASP, 4 runs (98 to 103 atoms): 697 to 1,051 s each on 16 vCPUs (AMD EPYC, Intel Xeon).", "r²SCAN+rVV10 elastic constants in VASP, 6 runs (98 to 103 atoms): 645 to 1,458 s each on 16 vCPUs (AMD EPYC, Intel Xeon).", "HSE06 levels in VASP, 4 runs (98 to 103 atoms): 129 to 320 s each on 16 vCPUs (AMD EPYC).", "r²SCAN optical spectrum in VASP, 4 runs (98 to 103 atoms): 405 to 965 s each on 16 vCPUs (AMD EPYC, Intel Xeon)."]}